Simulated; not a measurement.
{"formula": "In3ZrCl7", "space_group": "Cm", "property": "spin–orbit splittings at the band edges", "method": {"name": "r²SCAN with spin–orbit coupling", "program": "dft", "known_error": "In our tests on 11 semiconductors with no atom heavier than tellurium, r²SCAN's split-off energies were typically 5% under the measured ones (in Carrier and Wei, arXiv:cond-mat/0403409), while its gaps are usually too narrow, and its spin splittings have had only one test against measurement (Sakano et al., arXiv:1205.3005)."}, "notes": ["The bands, and so the gap, were made self-consistent with spin–orbit coupling, with no atom moved.", "Coordinates of k are in the reciprocal axes of the conventional cell.", "The remaining notes are on the crystal's structure and ground state.", "The gap of a halide in r²SCAN+rVV10 is typically 25 to 35% too narrow, by our tests."], "values": {"r²SCAN_gap_without_the_coupling_eV": 2.01, "r²SCAN_gap_with_the_coupling_eV": 2.0, "valence_top_at": "Γ", "conduction_bottom_at": "near k = (0.94, 0.03, −0.49)", "valence_spin_splitting_meV": 0, "valence_spin_splitting_coefficient_α_eV_Å": 0.08, "conduction_spin_splitting_meV": 3, "conduction_spin_splitting_coefficient_α_eV_Å": "under 0.05"}, "structure": {"cell": {"a": 10.881, "b": 8.954, "c": 8.352, "beta": 124.18}, "sites": [["In", "2a", 0, 0, 0], ["In", "4b", -0.0003, 0.2936, 0.4436], ["Zr", "2a", 0.4941, 0, 0.9472], ["Cl", "2a", 0.0055, 0, 0.3554], ["Cl", "2a", 0.3128, 0, 0.0363], ["Cl", "2a", 0.6748, 0, 0.859], ["Cl", "4b", 0.1426, 0.3076, 0.204], ["Cl", "4b", 0.3573, 0.2025, 0.7122]], "relaxed_in": "r²SCAN+rVV10", "starting_structure": "a calculated one from the Alexandria database"}, "ground_state": {"method": "r²SCAN+rVV10", "program": "dft", "energy_above_hull_meV_per_atom": 43, "magnetic_order": "none"}, "notes_on_the_results": {"notes": ["Without the coupling, neither edge is a threefold level that lies clear of the other bands, so no split-off energy is given.", "Spins at the valence edge: the band's two branches lie within 1 meV of each other. Near Γ they part by 2αk, with a linear coefficient α of 0.08 eV Å along [0 1 0] and next to nothing across it. The spins keep mostly to one axis, roughly along [1 0 1]. Their component along it makes up 97% of their squared length, with each direction of k weighted by its splitting squared. Rashba's pattern makes up 65% of the spins' squared length, with the same weights.", "Spins at the conduction edge: the band's two branches lie 3.0 meV apart. The edge lies 0.039 Å⁻¹ from the zone-boundary point k = (1, 0, −0.5), where time reversal makes them meet, and under 1 meV lower than the band there. Near that point they have no splitting that is linear in k, or one with a coefficient under 0.05 eV Å. The fit gives about 0.043, which is too small to be resolved here."]}, "run_times": {"this_property": ["r²SCAN single point, 2 runs (11 atoms): 16 s (32 k-points) and 34 s (120 k-points) on 4 vCPUs (Intel Xeon).", "r²SCAN single point with band energies (11 atoms, 32 k-points, bands at 77 k-points): 14 s on 16 vCPUs (Intel Xeon).", "r²SCAN single point with band energies (11 atoms, 32 k-points, bands at 11 k-points): 20 s on 4 vCPUs (Intel Xeon).", "r²SCAN+SOC single point with band energies (11 atoms, 32 k-points, with a search for the band edges over many further k-points): 56 s on 16 vCPUs (Intel Xeon).", "Together these used 23 vCPU-minutes."]}}